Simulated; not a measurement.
{"formula": "CaCrF5", "space_group": "P2_12_12_1", "property": "orbital make-up of the electronic states", "method": {"name": "r²SCAN+U (U = 1 eV on Cr), with Löwdin's projections of the states", "program": "our DFT code", "known_error": "In our tests on eleven compounds of Cr to Ni, VASP's U, which acts on other orbitals than our DFT code's, gave the d states 1 to 9 points more of the valence edge, in one made the lowest empty state another band's, and moved the d states' centre up by up to 0.4 eV and the anion's p down by up to 0.6 in the five where those were compared, while another choice of orbitals often changes a share by 10 to 60% of itself."}, "notes": ["Our DFT code projects the states on free atoms' orbitals, made orthogonal by Löwdin's method, and our own script averages over energy, so counts and shares are approximate.", "A shell's centre is the mean energy of the middle 80% of its filled states, over all its element's atoms, and its marks are the means around their 10% and 90% points. Its count includes its share of the bonds, so a formally empty shell has one too.", "What a shell has below the lowest energy that is counted, as in the 2s bands of N, O and F, is left out, so its count can be short.", "Energies are from the valence-band top, and states are counted down to −12 eV. A shell may have gaps between its marks, so its centre is a mean and needn't be a level. Weight in a distant band can pull a mark far out, and the centre too.", "The U lowers the filled states of the shell that it acts on and raises the empty ones, so these figures depend on its size.", "The shares of the highest filled and the lowest empty state are means over any states that are degenerate with them. Those within 0.3 eV can differ, since a flatter band nearby can outweigh that state.", "The rest of the states lies in shells that aren't named, such as most elements' outer s, or in no orbital, as between the atoms. Most metals' empty p shells aren't projected on, so their neighbours' counts and shares take in part of that weight.", "The empty d shell of Ca is projected on for the shares, and not for the counts.", "The d shell of Ca is wide enough to take in part of the neighbours' states, so its weight in the filled states can be too high.", "The remaining notes are on the crystal's structure and ground state.", "In our tests on five chlorides and bromides, the gap in r²SCAN with a U was up to 1.5 eV too narrow. We have tested no fluoride, whose gap may be several eV too narrow.", "r²SCAN+U can choose the wrong magnetic order, or give one to a crystal that really has none."], "caution": "The crystal's structure or ground state is in some doubt; see the notes after the results.", "structure": {"cell": {"a": 4.831, "b": 5.404, "c": 13.719}, "sites": [["Ca", "4a", 0.2425, 0.147, 0.3332], ["Cr", "4a", 0.1767, 0.8232, 0.5932], ["F", "4a", 0.0226, 0.6119, 0.9316], ["F", "4a", 0.0369, 0.2477, 0.7934], ["F", "4a", 0.07, 1.0038, 0.1761], ["F", "4a", 0.1064, 0.1245, 0.9749], ["F", "4a", 0.142, 0.4747, 0.1217]], "relaxed_in": "r²SCAN+U (U = 1 eV on Cr)", "starting_structure": "a guess, made by putting other elements into another crystal's structure, and relaxing or resizing it with learned potentials"}, "values": {"filled_shells": {"Cr 3d": {"electrons_per_atom": 3.8, "centre_eV": -2.13, "lower_mark_eV": -5.3, "upper_mark_eV": -0.1}, "F 2p": {"electrons_per_atom": 5.7, "centre_eV": -3.64, "lower_mark_eV": -5.2, "upper_mark_eV": -2.3}}, "shares_within_0.3_eV_of_the_valence_band_top_percent": {"Cr 3d": 67, "F 2p": 29, "Ca 3d": 1, "the rest": 3}, "shares_within_0.3_eV_of_the_conduction_band_bottom_percent": {"Cr 3d": 76, "F 2p": 15, "Ca 3d": 1, "the rest": 8}, "shares_of_the_highest_filled_state_percent": {"Cr 3d": 65, "F 2p": 32, "the rest": 3}, "shares_of_the_lowest_empty_state_percent": {"Cr 3d": 77, "F 2p": 14, "Ca 3d": 1, "the rest": 8}, "other_spins_edge_below_the_valence_band_top_eV": 2.08, "other_spins_edge_above_the_conduction_band_bottom_eV": 1.1, "top_and_bottom_have_opposite_spins": false}, "ground_state": {"method": "r²SCAN+U", "program": "our DFT code", "energy_above_hull_meV_per_atom": 25, "magnetic_order": "ferromagnetic", "kind_of_order_is_decided_in_this_method": false}, "notes_on_the_results": {"notes": ["The remaining notes are on the crystal's structure and ground state.", "Another structure of this formula, a measured one (COD 1525475) in space group C2/c, lies 18 meV per atom below the crystal.", "The magnetic order is undecided, since the lowest states are too close to rank with confidence."]}, "run_times": {"this_property": ["Our DFT code, r²SCAN+U single point with density of states, 2 runs (28 atoms, 75 k-points, 480-point k-mesh for the density of states, spin-polarised): 5.3 to 5.8 min each on 16 vCPUs (Intel Xeon).", "Of these, the runs added for the analysis of the shells (methods run: r²SCAN+U) used 92 vCPU-minutes.", "Of these, the runs added for the analysis of the band edges (methods run: r²SCAN+U) used 85 vCPU-minutes.", "A calculation may also rest on runs that weren't added for it."]}}